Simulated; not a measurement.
{"molecule": "GeMe3(OSiMe3)", "what": "How trimethyl(trimethylsiloxy)germane ionises, takes up an electron and breaks into ions, in the gas", "formula": "C6H18GeOSi", "ligands": {"Me": "methyl", "OSiMe3": "trimethylsiloxo"}, "about": "Each species is calculated as one molecule in vacuum, in its lowest form found. Molecules are chosen to fill series, and some have never been made.", "series": ["The ions of MMe3(OSiMe3), in the gas", "The ions of Ge(OSiMe3)X3, in the gas", "The ions of GeMe3X, in the gas", "Ions by the loss of Me from MMe3(OSiMe3), in the gas", "Ions by the loss of X from Ge(OSiMe3)X3, in the gas", "Ions by the loss of Me from GeMe3X, in the gas", "Ions by the loss of OSiMe3 from MMe3(OSiMe3), in the gas", "Ions by the loss of OSiMe3 from Ge(OSiMe3)X3, in the gas", "Ions by the loss of X from GeMe3X, in the gas"], "method": {"program": "PySCF 2.15.1, with density fitting. Our own code converges most of its orbitals, by direct minimisation, moves the atoms, and does some of its sums in a faster order.", "structures": "Relaxed in ωB97X-D3(BJ) and def2-TZVP (def2-SVP on C and H past 12 atoms), with core potentials beyond Kr, and with diffuse s and p functions for an anion. Differences of its forces gave the harmonic vibrations. Hirshfeld's charges and spins rest on spherical, spin-restricted Hartree–Fock atoms in their ground configurations, with fractional fillings.", "search": "A neutral's shapes, conformers and spins were searched with the learned potential OrbMol-v2, and then with DFT. Each ion was relaxed in its likely spins, first in def2-SVP, from the neutral's structure, from forms that the potential proposed and, with up to 8 atoms, from stretched and bent ones. It's the lowest form that any start reached, even if its bonds changed. Other isomers weren't searched for, and may lie lower.", "energies": "Differences of single points on those structures, with all electrons and scalar relativity (X2C), in x2c-TZVPPall with diffuse s, p and d functions (on H, x2c-TZVPall with a diffuse s). Each electronic state is the lowest found in ωB97X-D3(BJ), and the other methods start from it. Open shells are unrestricted, and so is a singlet where that was found to lower it. The main method is ωB97M-V, whose VV10 term is added after convergence, and B2GP-PLYP is a double hybrid. Each species has the spin that is lowest in ωB97M-V, unless all three other functionals put another lower. PBE0, and r²SCAN more so, tend to spread a hole or an extra electron too widely, which makes such ions too stable. An anion counts only if it holds its electron, in ωB97M-V and at its own structure, since the energy of one that doesn't depends on the basis.", "shared_terms": "Every method's value includes the same spin–orbit shift, from two-component X2C with Boettger's screening, in a split-valence basis, with 30% exact and 70% non-collinear Slater exchange, whose spin part is scaled where a transition metal's spin would otherwise change. In tests that scaling itself lowered a state by up to 0.14 eV (2% of an ionisation energy), and which states had it isn't recorded. The shift can also miss much of a degenerate level's lowering, which matters most in small radicals of heavy metals. Adiabatic values and thresholds are for 0 K, with the same unscaled zero-point energies. Vertical ones have none. An affinity is positive where the anion lies below the neutral.", "neutrals_whose_search_was_refined_in_PBE0-D3(BJ)_in_dft": ["GeMe3(OSiMe3)", "CH3", "GeMe3", "OSiMe3"]}, "checks_against_measurements": ["On 58 measured vertical ionisation energies of main-group molecules (all closed-shell, and mostly halides, hydrides and organics), ωB97M-V is off by a mean of 0.14 eV (1.3%), which passes the limit of 3% that was set beforehand, as do its trends. It had no case like this one, so this counts as unchecked.", "On 34 measured adiabatic ionisation energies of main-group molecules (mostly small hydrides, halides and alkyls, and none of Ga, In, Sn or Zn), ωB97M-V is off by a mean of 0.16 eV (1.6%), which passes the limit of 3% that was set beforehand, as do its trends. It had no case like this one, so this counts as unchecked.", "On 16 measured thresholds of dissociative ionisation (of halomethanes, three hydrides and three carbonyls), ωB97M-V is off by a mean of 0.25 eV (2.1%), which passes the limit of 3% that was set beforehand, as do its trends. It had no case like this one, so this counts as unchecked.", "Vertical affinities and the other thresholds have no check of their own."], "check_of_the_search": "120 of these molecules, of up to 25 atoms, were drawn at random and calculated again from other starts, with twice the search. Of 63 main-group ones, 59 kept their ionisation energies and adiabatic affinity within 0.05 eV (about 0.5% of an ionisation energy), and in 1 a value changed by over 0.2 eV or only one search found the ion. Of 57 with a transition metal, 54 kept their ionisation energies and adiabatic affinity within 0.05 eV (about 0.5% of an ionisation energy), and in none a value changed by over 0.2 eV or only one search found the ion.", "check_in_a_second_code": "Psi4 1.11 repeated ωB97M-V's single points for 56 small molecules drawn at random, from its own first guess and with no search for the electronic state. Of 99 adiabatic ionisation energies and affinities, 88 agree within 0.02 eV (about 0.2% of an ionisation energy, or 1% of an affinity), and 9 differ by over 0.1 eV. In 8 of those Psi4's total energies are the higher, as they would be if it stopped in a higher state. The median difference is 0.3 meV. ", "ionisation": {"vertical_ionisation_energy": {"eV": {"ωB97M-V": 9.51, "PBE0-D3(BJ)": 9.07, "r²SCAN-D4": 8.79, "B2GP-PLYP-D3(BJ)": 9.59}, "agreement": "They agree on its sign, and span 0.80 eV (8% of ωB97M-V's).", "of_which_eV": {"spin–orbit": 0.0}}, "adiabatic_ionisation_energy": {"eV": {"ωB97M-V": 8.8, "PBE0-D3(BJ)": 8.62, "r²SCAN-D4": 8.49, "B2GP-PLYP-D3(BJ)": 8.77}, "agreement": "They agree on its sign, and span 0.31 eV (4% of ωB97M-V's).", "of_which_eV": {"zero-point": -0.06, "spin–orbit": 0.0}}, "the_ion's_relaxation_from_the_neutral's_structure_in_ωB97M-V_eV": -0.64, "the_orbital_that_is_emptied_in_ωB97M-V": {"percent_on": {"C 2p": 45, "O 2p": 41, "C 2s": 4}, "rms_radius_Å": 2.2, "without_that_electron_it_is_a": "doublet"}}, "attachment": {"notes": ["At the neutral's structure, GeMe3(OSiMe3)⁻ isn't bound in these calculations, so no vertical affinity is given.", "No form of GeMe3(OSiMe3)⁻ was found that holds its electron and lies less than 1 eV above GeMe3(OSiMe3), in ωB97X-D3(BJ) and without zero-point energy."]}, "breaking": {"a_threshold_is": "The least energy that an electron has to bring, for two parts at rest in their lowest forms. An ion can appear later than that, since no barrier or rate of breaking is calculated, and attachment happens only at the molecule's resonances, which aren't calculated either. A negative threshold means that the step gives out energy. To break a bond into neutrals or an ion pair, an electron usually has to excite the molecule first, which can take several eV more than the energy given. Only the breaks that are listed were calculated, and another, such as one within a ligand or the loss of H2 or HX, may need less.", "breaks": [{"parts": [{"species": "GeMe2(OSiMe3)", "name": "dimethyl(trimethylsiloxo)germanium", "spins": {"GeMe2(OSiMe3)": "doublet", "GeMe2(OSiMe3)⁺": "singlet", "GeMe2(OSiMe3)⁻": "singlet"}, "in_ωB97M-V_eV": {"adiabatic ionisation energy": 6.16, "adiabatic electron affinity": 1.74}}, {"species": "CH3", "name": "methyl radical", "spins": {"CH3": "doublet", "CH3⁺": "singlet", "CH3⁻": "singlet"}, "in_ωB97M-V_eV": {"adiabatic ionisation energy": 9.74, "adiabatic electron affinity": 0.05}}], "thresholds": [{"bond dissociation energy at 0 K": "GeMe3(OSiMe3) → GeMe2(OSiMe3) + CH3", "eV": {"ωB97M-V": 3.44, "PBE0-D3(BJ)": 3.34, "r²SCAN-D4": 3.15, "B2GP-PLYP-D3(BJ)": 3.4}, "agreement": "They agree on its sign, and span 0.29 eV (8% of ωB97M-V's).", "of_which_eV": {"zero-point": -0.21, "spin–orbit": 0.0}}, {"dissociative ionisation": "e⁻ + GeMe3(OSiMe3) → GeMe2(OSiMe3)⁺ + CH3 + 2 e⁻", "eV": {"ωB97M-V": 9.6, "PBE0-D3(BJ)": 9.5, "r²SCAN-D4": 9.4, "B2GP-PLYP-D3(BJ)": 9.54}, "agreement": "They agree on its sign, and span 0.20 eV (2% of ωB97M-V's).", "of_which_eV": {"zero-point": -0.19, "spin–orbit": 0.0}, "dissociation_energy_of_GeMe3(OSiMe3)⁺_into_these_in_ωB97M-V_eV": 0.8}, {"dissociative ionisation": "e⁻ + GeMe3(OSiMe3) → GeMe2(OSiMe3) + CH3⁺ + 2 e⁻", "eV": {"ωB97M-V": 13.18, "PBE0-D3(BJ)": 13.34, "r²SCAN-D4": 13.31, "B2GP-PLYP-D3(BJ)": 13.17}, "agreement": "They agree on its sign, and span 0.17 eV (1% of ωB97M-V's).", "of_which_eV": {"zero-point": -0.17, "spin–orbit": 0.0}, "dissociation_energy_of_GeMe3(OSiMe3)⁺_into_these_in_ωB97M-V_eV": 4.38}, {"dissociative attachment": "e⁻ + GeMe3(OSiMe3) → GeMe2(OSiMe3)⁻ + CH3", "eV": {"ωB97M-V": 1.71, "PBE0-D3(BJ)": 1.76, "r²SCAN-D4": 1.54, "B2GP-PLYP-D3(BJ)": 1.74}, "agreement": "They agree on its sign, and span 0.22 eV (13% of ωB97M-V's).", "of_which_eV": {"zero-point": -0.29, "spin–orbit": 0.0}}, {"dissociative attachment": "e⁻ + GeMe3(OSiMe3) → GeMe2(OSiMe3) + CH3⁻", "eV": {"ωB97M-V": 3.39, "PBE0-D3(BJ)": 3.42, "r²SCAN-D4": 3.28, "B2GP-PLYP-D3(BJ)": 3.45}, "agreement": "They agree on its sign, and span 0.17 eV (5% of ωB97M-V's).", "of_which_eV": {"zero-point": -0.24, "spin–orbit": 0.0}}, {"ion pair": "e⁻ + GeMe3(OSiMe3) → GeMe2(OSiMe3)⁺ + CH3⁻ + e⁻", "eV": {"ωB97M-V": 9.55, "PBE0-D3(BJ)": 9.58, "r²SCAN-D4": 9.53, "B2GP-PLYP-D3(BJ)": 9.59}, "agreement": "They agree on its sign, and span 0.06 eV (1% of ωB97M-V's).", "of_which_eV": {"zero-point": -0.22, "spin–orbit": 0.0}}]}, {"parts": [{"species": "GeMe3", "name": "trimethylgermanium", "spins": {"GeMe3": "doublet", "GeMe3⁺": "singlet", "GeMe3⁻": "singlet"}, "in_ωB97M-V_eV": {"adiabatic ionisation energy": 6.23, "adiabatic electron affinity": 1.22}}, {"species": "OSiMe3", "name": "trimethylsiloxyl radical", "spins": {"OSiMe3": "doublet", "OSiMe3⁺": "singlet", "OSiMe3⁻": "singlet"}, "in_ωB97M-V_eV": {"adiabatic ionisation energy, to OSiMe3⁺ (rearranged)": 5.95, "adiabatic electron affinity": 2.89}, "notes": ["OSiMe3⁺ has 1 stretched or broken Si–C bond (2.78 Å) and 1 new C–O contact at a bonding distance (1.45 Å).", "In the search's def2-SVP, the lowest form with the neutral's bonds is a triplet 3.8 eV higher, which may not be a minimum."]}], "thresholds": [{"bond dissociation energy at 0 K": "GeMe3(OSiMe3) → GeMe3 + OSiMe3", "eV": {"ωB97M-V": 4.78, "PBE0-D3(BJ)": 4.61, "r²SCAN-D4": 4.54, "B2GP-PLYP-D3(BJ)": 4.91}, "agreement": "They agree on its sign, and span 0.37 eV (8% of ωB97M-V's).", "of_which_eV": {"zero-point": -0.12, "spin–orbit": 0.0}}, {"dissociative ionisation": "e⁻ + GeMe3(OSiMe3) → GeMe3⁺ + OSiMe3 + 2 e⁻", "eV": {"ωB97M-V": 11.01, "PBE0-D3(BJ)": 10.87, "r²SCAN-D4": 10.9, "B2GP-PLYP-D3(BJ)": 11.16}, "agreement": "They agree on its sign, and span 0.29 eV (3% of ωB97M-V's).", "of_which_eV": {"zero-point": -0.12, "spin–orbit": 0.0}, "dissociation_energy_of_GeMe3(OSiMe3)⁺_into_these_in_ωB97M-V_eV": 2.21}, {"dissociative ionisation": "e⁻ + GeMe3(OSiMe3) → GeMe3 + OSiMe3⁺ (rearranged) + 2 e⁻", "eV": {"ωB97M-V": 10.73, "PBE0-D3(BJ)": 10.64, "r²SCAN-D4": 10.68, "B2GP-PLYP-D3(BJ)": 10.81}, "agreement": "They agree on its sign, and span 0.17 eV (2% of ωB97M-V's).", "of_which_eV": {"zero-point": -0.02, "spin–orbit": 0.0}, "dissociation_energy_of_GeMe3(OSiMe3)⁺_into_these_in_ωB97M-V_eV": 1.93}, {"dissociative attachment": "e⁻ + GeMe3(OSiMe3) → GeMe3⁻ + OSiMe3", "eV": {"ωB97M-V": 3.56, "PBE0-D3(BJ)": 3.51, "r²SCAN-D4": 3.41, "B2GP-PLYP-D3(BJ)": 3.75}, "agreement": "They agree on its sign, and span 0.34 eV (10% of ωB97M-V's).", "of_which_eV": {"zero-point": -0.19, "spin–orbit": 0.0}}, {"dissociative attachment": "e⁻ + GeMe3(OSiMe3) → GeMe3 + OSiMe3⁻", "eV": {"ωB97M-V": 1.88, "PBE0-D3(BJ)": 1.87, "r²SCAN-D4": 1.77, "B2GP-PLYP-D3(BJ)": 1.95}, "agreement": "They agree on its sign, and span 0.18 eV (10% of ωB97M-V's).", "of_which_eV": {"zero-point": -0.14, "spin–orbit": 0.0}}, {"ion pair": "e⁻ + GeMe3(OSiMe3) → GeMe3⁺ + OSiMe3⁻ + e⁻", "eV": {"ωB97M-V": 8.12, "PBE0-D3(BJ)": 8.13, "r²SCAN-D4": 8.13, "B2GP-PLYP-D3(BJ)": 8.2}, "agreement": "They agree on its sign, and span 0.08 eV (1% of ωB97M-V's).", "of_which_eV": {"zero-point": -0.14, "spin–orbit": 0.0}}]}], "notes": ["In ωB97M-V the lowest dissociative ionisation here is e⁻ + GeMe3(OSiMe3) → GeMe2(OSiMe3)⁺ + CH3 + 2 e⁻, at 9.60 eV. It's the lowest in the other methods too.", "In ωB97M-V the lowest dissociative attachment here is e⁻ + GeMe3(OSiMe3) → GeMe2(OSiMe3)⁻ + CH3, at 1.71 eV. It's the lowest in the other methods too."]}, "structures": [{"species": "GeMe3(OSiMe3)", "spin": "singlet", "in_ωB97X-D3(BJ)": {"parts": [{"part": "Ge", "count": 1, "Hirshfeld_charge_e": 0.48}, {"part": "Me", "count": 3, "distances_Å": {"Ge–C": 1.945}, "Hirshfeld_charge_e": -0.08}, {"part": "OSiMe3", "count": 1, "distances_Å": {"Ge–O": 1.783}, "Hirshfeld_charge_e": -0.25}], "angles_degrees": {"C–Ge–C": [111, 112], "C–Ge–O": [105, 108, 109]}, "zero_point_energy_eV": 6.174, "atoms_Å": "Ge 0.000 0.000 0.000; C -1.913 -0.199 -0.293; H -2.175 0.124 -1.312; H -2.482 0.409 0.424; H -2.214 -1.252 -0.173; C 1.038 -1.069 -1.244; H 0.792 -0.788 -2.279; H 2.113 -0.901 -1.084; H 0.826 -2.141 -1.111; C 0.478 -0.381 1.850; H 1.552 -0.207 2.013; H 0.256 -1.433 2.090; H -0.090 0.257 2.543; C 1.602 3.217 1.787; Si 0.268 3.086 0.481; C -1.409 3.150 1.317; C 0.426 4.503 -0.725; O 0.434 1.691 -0.365; H 1.515 2.413 2.535; H 2.603 3.149 1.332; H 1.537 4.180 2.320; H -1.533 4.097 1.867; H -2.224 3.079 0.579; H -1.534 2.328 2.041; H 1.404 4.475 -1.232; H -0.357 4.450 -1.498; H 0.335 5.474 -0.212"}}, {"species": "GeMe3(OSiMe3)⁺", "spin": "doublet", "⟨S²⟩_in_ωB97M-V": 0.75, "starts_relaxed": {"by the learned potential": 28, "by DFT": 3}, "in_ωB97X-D3(BJ)": {"parts": [{"part": "Ge", "count": 1, "Hirshfeld_charge_e": 0.51, "Hirshfeld_spin": 0.0}, {"part": "Me", "count": 3, "distances_Å": {"Ge–C": 1.933}, "Hirshfeld_charge_e": -0.03, "Hirshfeld_spin": 0.0}, {"part": "OSiMe3", "count": 1, "distances_Å": {"Ge–O": 1.863}, "Hirshfeld_charge_e": 0.56, "Hirshfeld_spin": 0.99}], "angles_degrees": {"C–Ge–C": [114, 115], "C–Ge–O": [103, 104]}, "zero_point_energy_eV": 6.111, "atoms_Å": "Ge 0.000 0.000 0.000; C -1.905 -0.071 -0.317; H -2.147 0.316 -1.318; H -2.460 0.506 0.437; H -2.249 -1.116 -0.264; C 1.089 -0.897 -1.309; H 0.830 -0.559 -2.322; H 2.155 -0.698 -1.127; H 0.924 -1.984 -1.252; C 0.503 -0.328 1.842; H 1.574 -0.135 1.998; H 0.313 -1.383 2.092; H -0.088 0.289 2.536; C 1.634 3.380 1.801; Si 0.045 3.222 0.289; C -1.447 3.380 1.360; C 0.502 4.644 -0.785; O 0.428 1.794 -0.260; H 1.383 2.533 2.447; H 2.523 3.278 1.169; H 1.381 4.385 2.162; H -1.473 4.353 1.873; H -2.338 3.317 0.711; H -1.511 2.574 2.106; H 1.496 4.511 -1.235; H -0.238 4.692 -1.603; H 0.465 5.596 -0.236"}}], "run_times": ["ωB97X-D3(BJ) relaxations of a neutral species, with its vibrations, and its single points in four functionals and with spin–orbit coupling, and its ions at that structure, its Hartree–Fock orbitals and its dipole in small fields, in PySCF (27 atoms): 1,335 s on 16 vCPUs (AMD EPYC).", "search over the ions' shapes, conformers and spins, with the learned potential OrbMol-v2, 5 runs (4 to 27 atoms): 24 to 133 s each on 4 vCPUs (AMD EPYC).", "ωB97X-D3(BJ) relaxations of a cation, with its vibrations, and its single points in four functionals and with spin–orbit coupling, in PySCF (27 atoms): 1,864 s on 16 vCPUs (Intel Xeon).", "ωB97X-D3(BJ) relaxations of an anion, in PySCF (27 atoms): 956 s on 16 vCPUs (AMD EPYC).", "search over shapes, conformers and spins, with the learned potential OrbMol-v2 (23 atoms): 45 s on 4 vCPUs (AMD EPYC).", "ωB97X-D3(BJ) relaxations of a neutral species, with its vibrations, and its single points in four functionals and with spin–orbit coupling, and its ions at that structure, its Hartree–Fock orbitals and its dipole in small fields, in PySCF (23 atoms): 1,878 s on 8 vCPUs (AMD EPYC).", "ωB97X-D3(BJ) relaxations of a cation, with its vibrations, and its single points in four functionals and with spin–orbit coupling, in PySCF (23 atoms): 1,003 s on 8 vCPUs (AMD EPYC).", "ωB97X-D3(BJ) relaxations of an anion, with its vibrations, and its single points in four functionals and with spin–orbit coupling, in PySCF (23 atoms): 1,278 s on 8 vCPUs (AMD EPYC).", "ωB97X-D3(BJ) relaxations of a neutral species, with its vibrations, and its single points in four functionals and with spin–orbit coupling, and its ions at that structure, its Hartree–Fock orbitals and its dipole in small fields, in PySCF, 3 runs (4 to 14 atoms): 35 to 1,105 s each on 4 vCPUs (AMD EPYC).", "ωB97X-D3(BJ) relaxations of a cation, with its vibrations, and its single points in four functionals and with spin–orbit coupling, in PySCF, 3 runs (4 to 14 atoms): 17 to 470 s each on 4 vCPUs (AMD EPYC).", "ωB97X-D3(BJ) relaxations of an anion, with its vibrations, and its single points in four functionals and with spin–orbit coupling, in PySCF, 3 runs (4 to 14 atoms): 29 to 505 s each on 4 vCPUs (AMD EPYC)."]}